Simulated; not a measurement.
{"formula": "Hf5Co4Cu", "space_group": "P4/mmm", "property": "magnetocrystalline anisotropy and orbital moments", "method": {"name": "r²SCAN with spin–orbit coupling, in the projected form, by second variation, summed by tetrahedra", "program": "dft", "known_error": "On 20 ferromagnetic metals in our tests, given their measured structures and orders, it had the measured easy direction for 16 and the anisotropy constant within a factor of two for 10, but another order can reverse its sign. r²SCAN has no unique form for spins that can tilt. On 60 random magnets with small cells, in the DFT code but with smearing, older PAW data and coarser k-meshes, the spin–orbit part in its multicollinear form, which we trust less, differed from the projected form's by a median of 21%, and had the other sign for 6. In the projected form, second variation came within 10% of self-consistent runs for 56 of the 58 of those that had both."}, "notes": ["With so heavy an element, second variation can be a third off a self-consistent result.", "The anisotropy is for 0 K, and includes the dipolar energy. We haven't tested the orbital moments against measurements.", "An element's sites are numbered as they come in the structure.", "The remaining notes are on the crystal's structure and ground state.", "r²SCAN puts the magnetic metals Cr, Fe and Co too low in energy beside many of their compounds, so one that has been made can seem unstable, most of all where that element is among its competing phases.", "r²SCAN can give a metal moments that are too large, or that the real one lacks, and can choose the wrong order."], "caution": "Some of these results are doubtful; see the notes after them.", "structure": {"cell": {"a": 3.176, "c": 15.952}, "sites": [["Hf", "1a", 0, 0, 0], ["Hf", "2g", 0, 0, 0.1982], ["Hf", "2g", 0, 0, 0.3966], ["Co", "2h", 0.5, 0.5, 0.0993], ["Co", "2h", 0.5, 0.5, 0.2985], ["Cu", "1d", 0.5, 0.5, 0.5]], "relaxed_in": "r²SCAN", "starting_structure": "a calculated one from the Alexandria database"}, "values": {"anisotropy_constant_MJ_per_m3": 0.11, "anisotropy_energy_meV_per_magnetic_atom": 0.027, "easy_axis": "c", "direction_is_clear_of_the_k_point_error": false, "spin_magnetisation_T": 0.25, "orbital_moments_μB": {"spins along c": {"Hf1": -0.015, "Hf2": -0.015, "Hf3": -0.02, "Co1": 0.069, "Co2": 0.073, "Cu": 0.006}, "spins along a": {"Hf1": -0.015, "Hf2": -0.016, "Hf3": -0.022, "Co1": 0.068, "Co2": 0.071, "Cu": 0.008}}}, "ground_state": {"method": "r²SCAN", "program": "dft", "energy_above_hull_meV_per_atom": 19, "magnetic_order": "ferromagnetic"}, "notes_on_the_results": {"notes": ["Spin–orbit coupling is added to the collinear state by second variation. In r²SCAN the spin moments within atomic spheres are Hf1 −0.19, Hf2 −0.18, Hf3 −0.19, Co1 1.46, Co2 1.47, Cu −0.08 μB.", "The easy axis comes out as c. Spins at right angles to it, along a, cost 0.0269 meV per magnetic atom more, so K = 0.107 MJ/m³, to within about 0.071 from the k-points and how they are summed. K is too near its error, so which direction is easier isn't settled.", "In meV per magnetic atom, the energy along a less that along c is made of +0.057 from spin–orbit coupling in second variation with smearing, −0.025 from removing the smearing and −0.005 from the dipolar fields between the atoms (without a sample's shape). Half the change in each element's spin–orbit energy is Hf +0.057, Co +0.021, Cu +0.000. That splits what two elements cause together equally between them, and would add up to the first part if second order were exact. Here the shares add up to +0.078, which is far from it, so they are at best a rough guide to which element causes the anisotropy.", "Orbital moments are means over a site's atoms, projected on orthogonalised (Löwdin) atomic orbitals, in second variation, and positive where parallel to the atom's spin.", "The anisotropy field 2|K|/M would be 1.07 T and the hardness 1.46, but no field, magnetic hardness or energy product is given as a value, since K's sign isn't settled.", "The dipolar part is summed over the spin density of the run without spin–orbit coupling. It leaves out each atom's field on itself, taking an atom to be all the points that lie nearest to it.", "In its projected form, r²SCAN sees the spin density only along the direction that is being tested, so a tilt of the spins away from that direction has no exchange field.", "The finest k-mesh has 7,776 points. The directions' energies are summed on it by tetrahedra, which have no smearing but converge more slowly with the k-mesh. The density, the spin and orbital moments and the elements' shares have a Gaussian smearing of 0.1 eV. The PAW data and the cutoff, of 561 eV, are the defaults of the DFT code."]}, "run_times": {"this_property": ["r²SCAN single point (10 atoms, 288 k-points, spin-polarised): 24 s on 8 vCPUs (Intel Xeon).", "NumPy and SciPy, dipolar sum over the spin density: 3 s on 8 vCPUs (Intel Xeon).", "r²SCAN single point with force-theorem magnetic anisotropy, continued from the converged state, 2 runs (10 atoms, 288 k-points, spin-polarised): 3.0 min (2,304-point k-mesh for the non-self-consistent bands) and 5.5 min (7,776-point k-mesh for the non-self-consistent bands) on 8 vCPUs (Intel Xeon).", "Together these used 71 vCPU-minutes."]}}